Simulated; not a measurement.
{"property": "adsorption energy", "adsorbate": "SOCl2", "adsorbate_name": "thionyl chloride", "adsorbate_formula": "Cl2OS", "surface": "bare Ir(111)", "series": ["Adsorption of chlorinating gases on bare Ir(111), changing the gas", "Adsorption of compounds of S on bare Ir(111), changing the ligands", "Adsorption of SOCl2 on the close-packed faces of bare metals, changing the metal"], "definition": "The energy of the slab with one adsorbate, less those of the relaxed clean slab and the free adsorbate, so that a negative one means binding. It has no zero-point, thermal or spin–orbit term.", "method": "Plane-wave PAW DFT, with a dipole correction and Gaussian smearing of 0.2 eV, extrapolated to none. r²SCAN+rVV10 relaxed the slabs at a cutoff of 570 eV with a shifted 2×2 mesh, and their energies are single points with a shifted 3×3 mesh. rev-vdW-DF2 and vdW-DF2 each relaxed the lowest structure and its references again, with no search of its own (so a looser form may be lower in it) and with the slab scaled to its own lattice, at 510 eV (570 for vdW-DF2). The free adsorbate is in a box, at Γ with 0.01 eV of smearing. The DFT code's cutoffs are the middle of a smooth edge, and its single points have its search for lower electronic states. The slab's runs have no spin.", "slab": "The slab was cut from the bulk crystal, with 4 atomic layers. The lowest 2 are held at the bulk's places. Its cell has 64 Ir, and one adsorbate on one side, which is 0.98 per nm².", "search": "The learned potential PET-MAD with D3 and another learned potential proposed poses from 208 starts and 48 further moves. DFT took a few steps in 13 trials, and went on to relax 6. The search was for the whole molecule, and didn't look for its reactions, whose products may lie much lower. Starts were put in contact, so a barrier may lie between the gas and a structure here.", "known_errors": "Against 21 measured energies of atoms, CH₃, CO and NO on late transition metals, most at a higher coverage than ours, r²SCAN+rVV10 failed our check. It missed them by 0.55 eV on average (23% of their mean), always binding too strongly, and changes between like cases by 0.14 eV (38%). The other methods' errors in the energies were 20% in rev-vdW-DF2, 8% in vdW-DF2 and 8% in RPBE. For CO and NO alone r²SCAN+rVV10's error was 51%, and it put CO on another site on 4 of 5 metals where it is measured on top. None of those adsorbates had Cl or S. Against the RPA on its own structures, on Cu, Ru, Mo and TiN, r²SCAN+rVV10 bound molecules more strongly by 0.42 eV on average (44%, in 38 cases), and atoms and radicals by 0.45 eV (12%, in 17). rev-vdW-DF2 did so by 21% and 13%. In 70 random cases, two searches that were at least as thorough as this one differed by over 0.05 eV in five (by up to 1.2 eV, or about 50%), and in a sixth only one of them found a minimum with the molecule whole. So a lower structure is missed in a few per cent or more. In 25 cases, 1.3 to 2 times the area moved the energy by 0.02 eV on average (1%), and 0.19 at most. On ten metallic faces two more held layers moved CO's and O's energies by 0.06 eV on average (2%), and by 0.13 at most. ", "outcome": "No start stayed whole when DFT relaxed it, even one that began with no bond to the surface, so there is no value for the whole adsorbate. The rest is for the lowest product of those starts or of the same at other sites, which needn't be the lowest that there is.", "energy_of_that_product_eV": {"r²SCAN+rVV10": -4.94, "rev-vdW-DF2": -4.32, "vdW-DF2": -3.24}, "agreement": "The 3 functionals agree on the sign. They span 1.70 eV, or 34% of r²SCAN+rVV10's value.", "in_r²SCAN+rVV10": {"geometry": {"about": "A bond here is a distance within 0.4 Å of the sum of two covalent radii, or 0.3 Å with H.", "binding": "It is split into OS (bonded to the surface's Ir) and 2 × Cl (bonded to the surface's Ir). Within the adsorbate 2 S–Cl bonds opened.", "bonds_to_the_surface": {"adsorbate S (which had bonds to 2 Cl and 1 O) to surface Ir": {"ang": [2.28, 2.29], "bond_index_ICOBI": [0.58, 0.57]}, "adsorbate O (which had bonds to 1 S) to surface Ir": {"ang": [2.08], "bond_index_ICOBI": [0.41]}, "adsorbate Cl (which had bonds to 1 S) to surface Ir": {"ang": [2.46, 2.48, 2.5, 2.5, 2.5, 2.52], "bond_index_ICOBI": [0.27, 0.26, 0.25, 0.24, 0.24, 0.23]}}, "height_of_its_lowest_S_over_the_outermost_Ir_ang": 1.88, "its_most_changed_bonds_free_and_adsorbed_ang": {"S–O": [[1.437, 1.589]]}, "largest_move_in_the_slab_but_for_H_ang": {"Ir": 0.12}, "shortest_distance_to_its_periodic_images_ang": 4.68}, "rVV10's_term_within_the_whole_eV": -0.68, "bader_charges_e": {"net_on_the_adsorbate's_atoms": -1.13, "at_its_closest_bonds_before_and_after": {"adsorbate S (which had bonds to 2 Cl and 1 O)": [1.76, 0.68], "adsorbate O (which had bonds to 1 S)": [-1.23, -1.09], "adsorbate Cl (which had bonds to 1 S)": [-0.27, -0.35], "surface Ir": [-0.07, 0.01]}}, "dipole_of_the_free_adsorbate_debye": 1.26, "work_function_clean_and_covered_eV": [5.63, 5.33], "d_band_centre_of_the_clean_site_from_the_fermi_level_eV": {"Ir": -2.32}, "other_relaxed_structures": [{"binding": "It is split into OS (bonded to the surface's Ir) and 2 × Cl (bonded to the surface's Ir). Within the adsorbate 2 S–Cl bonds opened.", "energy_from_the_same_zero_eV": -4.85}], "structure": {"about": "In Å, from the slab's nearest atom, with z along the outward normal.", "cell_ang": [[10.844, 0.0, 0.0], [-5.422, 9.391, 0.0], [0.0, 0.0, 28.0]], "adsorbate": ["S 1.80 1.01 1.85", "O 0.43 0.22 2.03", "Cl 0.05 -3.14 1.87", "Cl 5.52 1.57 1.88"], "nearest_atoms_of_the_slab": ["Ir 0.00 0.00 0.00", "Ir 1.39 2.38 0.07", "Ir 2.76 -0.01 0.04", "Ir 0.05 -4.70 -0.04", "Ir 6.87 2.37 -0.03", "Ir 5.48 -0.04 -0.02", "Ir -1.36 -2.34 -0.02", "Ir 1.46 -2.35 -0.04", "Ir 4.11 2.39 -0.04", "Ir -1.31 2.37 -0.05", "Ir 8.18 -0.01 -0.06", "Ir -2.71 -4.69 -0.05", "Ir 2.80 -4.70 -0.06"]}}, "as_the_other_functionals_relaxed_it": {"rev-vdW-DF2": {"lattice_longer_by_percent": 0.6, "bond_from_its_S_to_Ir_ang": 2.3}, "vdW-DF2": {"lattice_longer_by_percent": 4.0, "bond_from_its_S_to_Ir_ang": 2.36}}, "orbital_levels_from_the_vacuum_eV": {"about": "An empty level within 1.2 eV of the vacuum is left out.", "r²SCAN+rVV10": {"free_adsorbate": {"highest_filled": -7.91, "lowest_empty": -3.48}}}, "runs_below": "They are those on the slab with its adsorbate, and any that ran out of memory. The references' had like inputs, and are left out with their warnings. The first steps were stopped after six on purpose, which the DFT code can call a failure.", "run_times": ["relaxations with a learned potential, and not DFT (68 atoms): 31 s on one shared H100.", "search for poses with the learned potential PET-MAD-S 1.6.0 and D3 (68 atoms): 650 s on 16 vCPUs (AMD EPYC).", "r²SCAN+rVV10 first steps from several poses in the DFT code, 5 runs (68 atoms): 191 to 1,429 s each on 8 vCPUs (AMD EPYC, Intel Xeon).", "r²SCAN+rVV10 relaxation, 5 runs (68 atoms): 570 to 2,285 s each on 8 vCPUs (AMD EPYC, Intel Xeon).", "r²SCAN+rVV10 single point, 2 runs (68 atoms): 817 to 850 s each on 8 vCPUs (AMD EPYC, Intel Xeon).", "rev-vdW-DF2 relaxation (68 atoms): 110 s on 8 vCPUs (AMD EPYC).", "rev-vdW-DF2 single point (68 atoms): 114 s on 8 vCPUs (AMD EPYC).", "vdW-DF2 relaxation (68 atoms): 285 s on 8 vCPUs (AMD EPYC).", "vdW-DF2 single point (68 atoms): 101 s on 8 vCPUs (AMD EPYC)."]}